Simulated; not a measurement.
{"formula": "YBiSe3", "space_group": "R3m", "property": "spin–orbit splittings at the band edges", "method": {"name": "r²SCAN with spin–orbit coupling", "program": "dft", "known_error": "In our tests on 11 semiconductors with no atom heavier than tellurium, r²SCAN's split-off energies were typically 5% under the measured ones (in Carrier and Wei, arXiv:cond-mat/0403409), while its gaps are usually too narrow, and its spin splittings have had only one test against measurement (Sakano et al., arXiv:1205.3005)."}, "notes": ["The bands, and so the gap, were made self-consistent with spin–orbit coupling, with no atom moved.", "Coordinates of k are in the reciprocal axes of the conventional cell.", "The remaining notes are on the crystal's structure and ground state.", "Without spin–orbit coupling, the gap in r²SCAN+rVV10 of a compound of Pb, Bi or Po can be far wider than the real one, as it is in PbTe and Bi₂Te₃.", "With spin–orbit coupling a gap in r²SCAN+rVV10 is usually too narrow, so it needn't be nearer the real one than the gap without."], "structure": {"cell": {"a": 4.126, "c": 29.047}, "sites": [["Y", "3a", 0, 0, 0], ["Bi", "3a", 0, 0, 0.201], ["Se", "3a", 0, 0, 0.3815], ["Se", "3a", 0, 0, 0.6048], ["Se", "3a", 0, 0, 0.8151]], "relaxed_in": "r²SCAN+rVV10", "starting_structure": "a calculated one, made by putting other elements into a structure from the Materials Project or the Crystallography Open Database and relaxing it with the learned potential PET-OMat"}, "values": {"r²SCAN_gap_without_the_coupling_eV": 1.38, "r²SCAN_gap_with_the_coupling_eV": 0.57, "valence_top_at": "near k = (0.03, 0.02, 1.49)", "conduction_bottom_at": "near k = (0.03, 0.02, 1.49)", "valence_spin_splitting_meV": 88, "valence_spin_splitting_coefficient_α_eV_Å": 0.83, "conduction_spin_splitting_meV": 280, "conduction_spin_splitting_coefficient_α_eV_Å": 2.4}, "ground_state": {"method": "r²SCAN+rVV10", "program": "dft", "energy_above_hull_meV_per_atom": 36, "magnetic_order": "none"}, "notes_on_the_results": {"notes": ["Without the coupling, the valence edge at the zone-boundary point k = (0, 0, 1.5) has three levels within 529 meV. With it, the second pair of levels there lies 398 meV lower than the first, and the third 693 meV lower. The closest fit to one threefold level has a split-off energy of 352 meV. That doesn't count as a value, since levels so far apart may be unrelated, and fit by chance.", "Without the coupling, the conduction edge at the zone-boundary point k = (0, 0, 1.5) has three levels within 890 meV. With it, the second pair of levels there lies 1.53 eV higher than the first, and the third 2.17 eV higher. The closest fit to one threefold level has a split-off energy of 1.69 eV. That doesn't count as a value, since levels so far apart may be unrelated, and fit by chance.", "Spins at the valence edge: the band's two branches lie 88 meV apart. The edge lies 0.071 Å⁻¹ from the zone-boundary point k = (0, 0, 1.5), where time reversal makes them meet, and 44 meV higher than the band there. Near that point they part by 2αk, with a linear coefficient α of 0.83 eV Å across [0 0 1] and next to nothing along it. The spins circle round the point at right angles to k, in Rashba's pattern. Their component along any one axis makes up at most 50% of their squared length, with each direction of k weighted by its splitting squared.", "Spins at the conduction edge: the band's two branches lie 278 meV apart. The edge lies 0.064 Å⁻¹ from the zone-boundary point k = (0, 0, 1.5), where time reversal makes them meet, and 83 meV lower than the band there. Near that point they part by 2αk, with a linear coefficient α of 2.40 eV Å across [0 0 1] and next to nothing along it. The spins circle round the point at right angles to k, in Rashba's pattern. Their component along any one axis makes up at most 50% of their squared length, with each direction of k weighted by its splitting squared."]}, "run_times": {"this_property": ["r²SCAN single point, 2 runs (5 atoms): 6 s (100 k-points) and 10 s (338 k-points) on 4 vCPUs.", "r²SCAN single point with band energies, 2 runs (5 atoms, 100 k-points): 8 s (bands at 22 k-points) and 15 s (bands at 59 k-points) on 4 vCPUs (Intel Xeon).", "r²SCAN+SOC single point with band energies (5 atoms, 100 k-points, with a search for the band edges): 41 s on 16 vCPUs (Intel Xeon).", "Together these used 14 vCPU-minutes."]}}